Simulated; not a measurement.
{"material": "amorphous HfO₂", "defect": "Ba in place of Hf", "method": "These results are calculated by density functional theory, in the hybrid HSE06 unless a key names another functional. The film is modelled by 6 periodic cells, with no surface, which were chosen from 12 for a low energy and a wide gap. First the learned potential PET-MAD-S 1.6 quenched them from the melt at about 70 K/ps, with springs to keep hot anions from pairing. r²SCAN then aged each by keeping whichever of over 100 local disturbances lowered it, and r²SCAN+rVV10 relaxed it to zero stress. Plain r²SCAN then relaxed its atoms once more. Each site is a random Hf atom of a cell. The film only relaxes about the defect, and isn't melted or annealed with it, so an impurity that was there during growth may be bonded otherwise. Our plane-wave PAW DFT code relaxed each charge at fixed volume and spin, first in r²SCAN (500 eV) from distorted starts and from the neighbouring charges' structures, and then in HSE06 (450 eV) from the best of those, at Γ. Spin–orbit coupling and zero-point motion are left out. Charged cells have Kumagai and Oba's correction, and vertical levels that of Gake et al., both in our own code, with the film's dielectric constants from perturbation theory in r²SCAN, at Γ in one to three of its cells.", "known_error": "In our tests, mostly on vacancies, H and main-group guests in oxides and nitrides, a site's thermodynamic level in HSE06 moved by 0.05 eV in VASP at the same structures (root mean square), by 0.2 in a cell four times as large, and by 0.2 with 60% more starts, which moved a mean of six sites by 0.1. Most hardly moved, and a few by 1 eV or more. Those starts moved HSE06's vertical levels by 0.4 eV, and formation energies in both HSE06 and r²SCAN by 0.2, apart from two sites in Si₃N₄. Where we compared them, HSE06's gaps of such cells lay from about 1.5 eV under measured ones (SiO₂ and AlN) to about 1 over (Nb₂O₅), so whether a level near an edge is in a real film's gap isn't settled.", "check_against_measurements": "In HSE06, eleven vertical levels in amorphous oxides were 0.9 eV from measured absorption, photoemission and detrapping energies (root mean square), which misses our bar of 0.6, though an absorption also has the attraction that these leave out. The error in a change was 1.2 eV, against 2.1 for predicting none. HSE06's thermodynamic levels in two silicate glasses failed against redox potentials in melts: under 80% of pairs were in order, and changes were worse than predicting none. A melt compensates each charge and these cells don't, and the errors follow the defect's charge, by about 1 eV for each unit.", "definitions": "A level is the Fermi level at which two relaxed charges are equal in energy, whatever barrier lies between them. A vertical level keeps the atoms of its first charge, and has no attraction between electron and hole. Each method's edges are its own highest filled and lowest empty levels of the same cell with nothing added. They can be tail states, and they and the film's own traps can lie on the miscoordinated atoms that a fast quench leaves. U is the level at which a charge gains an electron less that at which it loses one. It is given only at sites where every carrier is on or beside the defect, and the spin on the Ba changes in both steps with no bond between anions made or broken, so its mean needn't be the difference of the mean levels. A carrier counts as spread if under about half of it lies in a sphere of 15 atoms' volume. So small a cell can't hold a shallow, hydrogen-like state. A state with no unpaired electron is spin-restricted. Each method has its own state of each charge, which is the lowest that it found, except that one with a spread carrier has to be 0.7 eV lower to count, and one with a carrier trapped elsewhere 0.5 eV. Charges that weren't tried can be lower, as the film itself can trap further carriers. A bond is any contact within 0.45 Å of the covalent radii's sum that no third atom bridges at over 80°. Formation energies have the Fermi level at the method's own valence edge, and exchange atoms with bcc Ba and hcp Hf. They leave out what the glass itself gained, where undoing the defect shows a gain. If the Ba held all the change, its formal valence would be the charge plus 4. An atom's spin or share is that in its Voronoi cell.", "charges_tried": ["0", "−1", "−2"], "site": "2 of 6", "caution": "Some of these results are doubtful; see the notes after them.", "place_angstrom": [1.72, 1.21, 0.14], "bonds_of_the_Hf_that_was_there_in_r2scan": "O at 1.96, O at 2.00, O at 2.03, O at 2.11, O at 2.21, O at 2.27 Å", "the_host_cells_atoms_by_number_of_bonds_in_r2scan": {"Hf": {"6": 9, "7": 20, "8": 6, "9": 1}, "O": {"2": 1, "3": 37, "4": 32, "5": 2}}, "structure_before_relaxing_made_from_the_r2scan_host": {"lattice_angstrom": [[10.716, 0.198, -0.135], [0.195, 10.856, 0.181], [-0.131, 0.181, 10.721]], "positions_angstrom": {"Hf1": [1.67, 3.96, 5.41], "Hf2": [6.84, 9.04, 3.73], "Hf3": [1.4, 0.49, 5.13], "Hf4": [10.37, 1.7, 2.47], "Hf5": [6.75, 5.89, 2.44], "Hf6": [5.94, 1.47, 8.75], "Hf7": [9.3, 11.17, 10.78], "Hf8": [10.06, 5.91, 7.61], "Hf9": [9.34, 3.9, 4.69], "Hf10": [2.89, 4.46, 9.14], "Hf11": [5.9, 4.32, 7.35], "Hf12": [5.94, 4.17, 10.67], "Hf13": [2.96, 1.64, 7.52], "Hf14": [10.06, 9.2, 4.92], "Hf15": [5.26, 6.97, 9.06], "Hf16": [3.14, 9.58, 9.57], "Hf17": [7.66, 6.71, 5.67], "Hf18": [6.6, 9.41, 0.5], "Hf19": [2.44, 4.19, 1.81], "Hf20": [4.82, 9.37, 6.46], "Hf21": [9.97, 4.2, 0.06], "Hf22": [1.61, 8.99, 2.24], "Hf23": [10.19, 6.52, 2.88], "Hf24": [7.77, 9.19, 8.01], "Hf25": [6.88, 1.93, 2.2], "Hf26": [0.23, 10.12, 8.13], "Hf27": [4.4, 6.13, 4.87], "Hf28": [4.11, 7.13, 1.28], "Hf29": [2.0, 7.46, 6.84], "Hf30": [8.98, 7.84, 10.76], "Hf31": [9.47, 2.66, 7.6], "Hf32": [4.57, 2.64, 4.63], "Hf33": [1.31, 6.86, 10.36], "Hf34": [4.22, 10.75, 2.73], "Hf35": [7.54, 0.67, 5.51], "O36": [5.91, 6.32, 6.53], "O37": [1.08, 9.46, 6.24], "O38": [8.3, 10.36, 4.19], "O39": [10.89, 7.74, 1.1], "O40": [1.42, 5.94, 8.25], "O41": [3.9, 3.96, 0.49], "O42": [8.36, 4.91, 6.44], "O43": [4.77, 8.72, 10.52], "O44": [1.63, 2.27, 1.87], "O45": [2.92, 12.92, 5.52], "O46": [9.86, 4.17, 8.78], "O47": [5.77, 6.01, 0.48], "O48": [3.08, 4.05, 3.8], "O49": [10.38, 2.18, 0.23], "O50": [2.34, 2.45, 9.4], "O51": [8.77, 2.79, 3.06], "O52": [10.02, 6.48, 9.68], "O53": [5.26, 10.09, 4.49], "O54": [4.22, 5.5, 7.98], "O55": [8.57, 6.46, 1.55], "O56": [6.48, 1.84, 4.32], "O57": [3.57, 8.38, 7.98], "O58": [6.67, 10.97, 7.29], "O59": [7.33, 10.84, 9.79], "O60": [0.13, 5.08, 4.43], "O61": [7.0, 8.8, 5.87], "O62": [0.42, 2.4, 4.34], "O63": [8.83, 2.14, 5.75], "O64": [1.35, 4.74, 10.56], "O65": [10.68, 10.97, 4.02], "O66": [6.36, 8.0, 1.96], "O67": [7.37, 2.75, 7.96], "O68": [8.59, 9.35, 1.06], "O69": [3.64, 8.67, 2.54], "O70": [2.53, 3.62, 7.25], "O71": [4.54, 1.8, 2.78], "O72": [8.55, 0.98, 1.52], "O73": [10.65, 4.05, 6.44], "O74": [2.51, 5.83, 5.66], "O75": [3.22, 0.0, 0.67], "O76": [6.55, 5.36, 8.98], "O77": [4.63, 5.95, 2.85], "O78": [8.79, 7.82, 4.11], "O79": [1.26, 8.44, 8.75], "O80": [4.18, 0.38, 8.78], "O81": [0.54, 10.55, 1.32], "O82": [3.32, 10.74, 6.54], "O83": [2.19, -0.24, 3.37], "O84": [8.21, 5.38, 3.88], "O85": [5.37, 4.34, 5.25], "O86": [2.31, 6.24, 1.68], "O87": [6.34, 3.89, 2.11], "O88": [6.27, 7.04, 4.18], "O89": [4.9, 2.24, 6.76], "O90": [5.87, 8.63, 8.04], "O91": [10.81, 4.87, 1.8], "O92": [6.27, 1.91, 0.17], "O93": [0.72, 1.14, 7.0], "O94": [8.09, 4.01, 0.23], "O95": [6.27, 10.57, 2.16], "O96": [10.72, 7.36, 6.23], "O97": [2.37, 8.43, 0.4], "O98": [3.75, 7.97, 5.53], "O99": [9.25, 10.14, 6.7], "O100": [8.51, 7.34, 7.49], "O101": [0.61, 8.02, 3.7], "O102": [9.55, 9.42, 9.36], "O103": [4.92, 3.32, 8.99], "O104": [7.22, 8.08, 9.89], "O105": [3.35, 6.57, 10.04], "O106": [1.63, 10.9, 9.43], "O107": [9.58, 1.03, 8.72], "Ba108": [1.72, 1.21, 0.14]}}, "gap_in_hse06_ev": 5.43, "gap_in_r2scan_ev": 4.33, "levels": [{"charges": "0/−1", "above_valence_edge_in_hse06_ev": 1.97, "below_conduction_edge_in_hse06_ev": 3.46, "above_valence_edge_in_r2scan_ev": 0.95, "notes_on_hse06": ["Here the spin changes on the atoms beside the Ba, and hardly on the Ba itself."]}, {"charges": "−1/−2", "above_valence_edge_in_hse06_ev": 0.76, "below_conduction_edge_in_hse06_ev": 4.68, "above_valence_edge_in_r2scan_ev": 0.09, "notes_on_hse06": ["Here the spin changes on the atoms beside the Ba, and hardly on the Ba itself."]}, {"charges": "0/−2", "above_valence_edge_in_hse06_ev": 1.36, "below_conduction_edge_in_hse06_ev": 4.07, "above_valence_edge_in_r2scan_ev": 0.52}], "vertical_levels": [{"from_charge": "−1", "to_charge": "−2", "above_valence_edge_in_hse06_ev": 3.11, "below_conduction_edge_in_hse06_ev": 2.32}], "gained_by_the_glass_itself_in_hse06_ev": 0.6, "states_in_hse06": [{"charge": "0", "unpaired_electrons": 0, "carriers": "on or beside the defect", "lowest_of_the_charges_tried_at_fermi_levels": "below 1.36 eV", "bonds_of_the_added_Ba": "O at 2.48, O at 2.57, O at 2.63, O at 2.65, O at 2.66, O at 3.04, O at 3.08, O at 3.13, O at 3.14, O at 3.24 Å", "new_bonds_between_anions": ["O44–O49 at 1.44 Å"], "other_minima": [{"uncorrected_energy_over_this_in_hse06_ev": 0.32, "unpaired_electrons": 0}, {"uncorrected_energy_over_this_in_hse06_ev": 0.84, "unpaired_electrons": 2, "carriers": "some trapped elsewhere in the film"}], "unpaired_electrons_tried_in_either_method": [0, 2], "starts": {"HSE06": 4, "r²SCAN": 28}, "largest_force_ev_per_angstrom": 0.016, "relaxed_positions_of_atoms_that_moved_over_0.15_angstrom": {"Hf1": [1.89, 4.08, 5.27], "Hf2": [7.11, 9.03, 3.73], "Hf3": [1.57, 0.38, 4.98], "Hf4": [10.24, 1.43, 2.51], "Hf5": [6.76, 5.65, 2.38], "Hf9": [9.49, 3.75, 4.78], "Hf10": [2.72, 4.56, 9.05], "Hf11": [5.29, 4.17, 7.25], "Hf12": [5.68, 4.1, 10.7], "Hf14": [10.2, 9.08, 5.1], "Hf18": [6.41, 9.56, 0.48], "Hf19": [2.15, 4.44, 1.76], "Hf20": [4.97, 9.45, 6.46], "Hf21": [9.78, 4.43, -0.01], "Hf22": [1.41, 9.04, 2.37], "Hf23": [10.08, 6.5, 2.99], "Hf26": [0.36, 10.06, 8.21], "Hf27": [4.56, 6.25, 4.82], "Hf29": [2.21, 7.4, 6.92], "Hf30": [8.88, 7.9, 10.86], "Hf31": [10.47, 2.61, 7.76], "Hf32": [4.52, 2.45, 4.49], "Hf33": [1.25, 6.99, 10.44], "Hf34": [4.46, 10.33, 2.78], "Hf35": [7.76, 0.84, 5.62], "O36": [6.0, 5.98, 6.38], "O37": [1.24, 9.4, 6.29], "O38": [8.51, 10.42, 4.35], "O39": [10.81, 7.88, 1.12], "O41": [3.69, 3.94, 0.48], "O42": [8.8, 5.07, 6.27], "O43": [4.8, 8.51, 10.42], "O44": [0.96, 2.55, 1.82], "O48": [2.88, 3.76, 3.48], "O49": [10.66, 2.61, 0.67], "O50": [1.65, 2.72, 8.78], "O51": [8.67, 2.47, 3.32], "O53": [5.46, 9.94, 4.49], "O54": [3.94, 5.89, 7.85], "O55": [8.39, 6.75, 1.75], "O57": [3.56, 8.64, 7.94], "O60": [0.25, 4.87, 4.25], "O62": [0.34, 2.06, 4.35], "O63": [9.06, 2.23, 6.18], "O64": [1.24, 4.83, 10.51], "O65": [10.96, 10.55, 3.85], "O66": [5.87, 8.38, 2.09], "O67": [6.87, 2.95, 7.83], "O68": [8.45, 9.41, 1.1], "O69": [3.36, 8.56, 2.81], "O70": [3.01, 3.79, 7.05], "O71": [4.58, 1.53, 2.7], "O72": [8.54, 1.25, 1.21], "O73": [11.01, 4.05, 6.4], "O74": [2.58, 5.94, 5.42], "O75": [4.29, -0.43, 0.55], "O76": [6.09, 5.17, 9.01], "O81": [0.33, 10.58, 1.37], "O82": [3.49, 10.82, 6.25], "O83": [2.33, 0.02, 3.04], "O84": [8.35, 5.21, 3.78], "O85": [4.95, 4.25, 5.12], "O87": [6.14, 3.73, 2.17], "O88": [6.45, 6.98, 4.05], "O89": [4.86, 2.1, 6.64], "O90": [5.93, 8.44, 7.94], "O91": [10.68, 5.16, 1.62], "O93": [0.9, 0.98, 6.89], "O94": [7.9, 4.37, 0.45], "O95": [6.6, 10.66, 2.32], "O97": [2.37, 8.58, 0.52], "O98": [3.93, 7.98, 5.63], "O99": [9.36, 10.11, 6.8], "O101": [0.61, 7.83, 3.77], "O103": [4.45, 3.18, 9.01], "O106": [1.8, 10.93, 9.33], "O107": [9.77, 1.05, 8.83], "Ba108": [2.72, 1.47, 0.29]}}, {"charge": "−1", "unpaired_electrons": 1, "carriers": "on or beside the defect", "correction_included_in_hse06_ev": 0.09, "bonds_of_the_added_Ba": "O at 2.51, O at 2.53, O at 2.59, O at 2.62, O at 2.72, O at 3.07, O at 3.10, O at 3.15, O at 3.16, O at 3.25 Å", "atoms_with_most_spin": [{"atom": "O44", "spin": 0.55, "from_the_added_atom_angstrom": 2.5, "bonds": "Hf at 2.06, Hf at 2.11, Ba at 2.51 Å"}, {"atom": "O49", "spin": 0.4, "from_the_added_atom_angstrom": 3.1, "bonds": "Hf at 2.01, Hf at 2.19, Hf at 2.67 Å"}], "other_minima": [{"uncorrected_energy_over_this_in_hse06_ev": -0.41, "unpaired_electrons": 1, "carriers": "some trapped elsewhere in the film"}, {"uncorrected_energy_over_this_in_hse06_ev": 0.23, "unpaired_electrons": 1}, {"uncorrected_energy_over_this_in_hse06_ev": 0.43, "unpaired_electrons": 1}], "unpaired_electrons_tried_in_either_method": [1], "starts": {"HSE06": 4, "r²SCAN": 19}, "largest_force_ev_per_angstrom": 0.028, "relaxed_positions_of_atoms_that_moved_over_0.15_angstrom": {"Hf1": [1.88, 4.08, 5.27], "Hf2": [7.09, 9.03, 3.73], "Hf3": [1.54, 0.4, 4.95], "Hf4": [10.28, 1.54, 2.41], "Hf5": [6.77, 5.65, 2.36], "Hf9": [9.49, 3.77, 4.76], "Hf10": [2.73, 4.55, 9.05], "Hf11": [5.31, 4.18, 7.26], "Hf12": [5.69, 4.09, 10.71], "Hf14": [10.19, 9.11, 5.06], "Hf18": [6.42, 9.56, 0.48], "Hf19": [2.16, 4.39, 1.77], "Hf20": [4.95, 9.45, 6.46], "Hf21": [9.79, 4.33, 0.0], "Hf22": [1.4, 9.05, 2.36], "Hf27": [4.56, 6.24, 4.82], "Hf29": [2.19, 7.41, 6.9], "Hf31": [10.46, 2.62, 7.76], "Hf32": [4.53, 2.48, 4.49], "Hf33": [1.25, 6.97, 10.45], "Hf34": [4.45, 10.34, 2.76], "Hf35": [7.76, 0.84, 5.64], "O36": [6.0, 6.02, 6.4], "O38": [8.48, 10.42, 4.37], "O39": [10.82, 7.88, 1.13], "O41": [3.69, 3.91, 0.47], "O42": [8.8, 5.09, 6.26], "O43": [4.8, 8.52, 10.42], "O44": [1.12, 2.57, 1.99], "O46": [9.69, 4.2, 8.72], "O48": [2.98, 3.85, 3.53], "O49": [10.34, 2.44, 0.41], "O50": [1.65, 2.72, 8.77], "O51": [8.69, 2.55, 3.27], "O53": [5.44, 9.94, 4.48], "O54": [3.97, 5.86, 7.88], "O55": [8.37, 6.8, 1.76], "O57": [3.54, 8.64, 7.92], "O60": [0.26, 4.88, 4.24], "O62": [0.32, 2.08, 4.37], "O63": [9.05, 2.25, 6.17], "O65": [10.95, 10.58, 3.81], "O66": [5.87, 8.37, 2.08], "O67": [6.88, 2.93, 7.82], "O69": [3.36, 8.56, 2.8], "O70": [3.01, 3.79, 7.03], "O71": [4.58, 1.53, 2.71], "O72": [8.5, 1.12, 1.32], "O73": [11.01, 4.06, 6.4], "O74": [2.59, 5.94, 5.44], "O75": [4.29, -0.41, 0.54], "O76": [6.13, 5.16, 9.02], "O80": [4.13, 0.41, 8.63], "O81": [0.37, 10.57, 1.33], "O82": [3.47, 10.82, 6.24], "O83": [2.33, 0.02, 3.03], "O84": [8.36, 5.24, 3.76], "O85": [5.06, 4.26, 5.12], "O87": [6.14, 3.73, 2.17], "O88": [6.44, 6.98, 4.05], "O89": [4.85, 2.11, 6.62], "O90": [5.91, 8.46, 7.96], "O91": [10.66, 5.17, 1.6], "O93": [0.9, 1.0, 6.88], "O94": [7.9, 4.41, 0.48], "O95": [6.58, 10.65, 2.32], "O97": [2.37, 8.58, 0.51], "O98": [3.92, 7.97, 5.62], "O101": [0.6, 7.84, 3.77], "O103": [4.47, 3.18, 9.0], "O106": [1.78, 10.91, 9.31], "O107": [9.73, 1.02, 8.75], "Ba108": [2.57, 1.43, 0.28]}}, {"charge": "−2", "unpaired_electrons": 0, "lowest_of_the_charges_tried_at_fermi_levels": "above 1.36 eV", "correction_included_in_hse06_ev": 0.3, "bonds_of_the_added_Ba": "O at 2.57, O at 2.61, O at 2.61, O at 2.62, O at 2.73, O at 2.87, O at 2.95, O at 3.14, O at 3.22, O at 3.26 Å", "other_minima": [{"uncorrected_energy_over_this_in_hse06_ev": 0.43, "unpaired_electrons": 0}], "unpaired_electrons_tried_in_either_method": [0], "starts": {"HSE06": 3, "r²SCAN": 13}, "largest_force_ev_per_angstrom": 0.018, "relaxed_positions_of_atoms_that_moved_over_0.15_angstrom": {"Hf1": [1.89, 4.11, 5.31], "Hf2": [7.12, 9.01, 3.71], "Hf3": [1.59, 0.38, 5.0], "Hf4": [10.25, 1.43, 2.54], "Hf5": [6.81, 5.65, 2.37], "Hf7": [9.35, 11.28, 10.59], "Hf9": [9.54, 3.72, 4.83], "Hf10": [2.74, 4.56, 9.12], "Hf11": [5.29, 4.2, 7.29], "Hf12": [5.65, 4.08, 10.75], "Hf14": [10.27, 9.02, 5.06], "Hf18": [6.45, 9.58, 0.47], "Hf19": [1.96, 4.33, 1.82], "Hf20": [5.0, 9.47, 6.44], "Hf21": [9.85, 4.11, -0.02], "Hf22": [1.39, 9.05, 2.36], "Hf23": [10.03, 6.45, 2.99], "Hf25": [6.88, 1.82, 2.3], "Hf26": [0.37, 10.0, 8.13], "Hf27": [4.58, 6.24, 4.82], "Hf29": [2.3, 7.37, 7.0], "Hf30": [8.92, 7.94, 10.86], "Hf31": [10.42, 2.57, 7.98], "Hf32": [4.51, 2.44, 4.5], "Hf33": [1.23, 6.95, 10.48], "Hf34": [4.46, 10.34, 2.74], "Hf35": [7.85, 0.84, 5.57], "O36": [6.02, 5.97, 6.41], "O37": [1.3, 9.42, 6.25], "O38": [8.54, 10.4, 4.28], "O39": [10.84, 7.96, 1.1], "O41": [3.61, 3.86, 0.53], "O42": [8.89, 5.19, 6.18], "O43": [4.78, 8.53, 10.44], "O44": [0.55, 2.7, 1.77], "O46": [9.64, 4.33, 8.65], "O48": [2.89, 3.75, 3.5], "O49": [10.14, 2.18, -0.63], "O50": [1.69, 2.71, 8.82], "O51": [8.64, 2.36, 3.49], "O53": [5.46, 9.91, 4.44], "O54": [3.94, 5.98, 7.87], "O55": [8.33, 6.92, 1.83], "O56": [6.45, 1.73, 4.46], "O57": [3.57, 8.77, 7.93], "O58": [6.78, 10.96, 7.18], "O60": [0.31, 4.79, 4.17], "O62": [0.33, 1.99, 4.41], "O63": [9.03, 2.28, 6.23], "O64": [1.19, 4.76, 10.5], "O65": [11.04, 10.5, 3.83], "O66": [5.83, 8.42, 2.09], "O67": [6.86, 3.0, 7.87], "O68": [8.49, 9.53, 1.0], "O69": [3.33, 8.57, 2.82], "O70": [3.05, 3.84, 7.09], "O71": [4.6, 1.53, 2.72], "O72": [8.6, 1.33, 1.28], "O73": [11.04, 3.96, 6.43], "O74": [2.62, 5.95, 5.43], "O75": [4.26, -0.37, 0.52], "O76": [6.08, 5.19, 9.05], "O78": [8.88, 7.75, 4.3], "O79": [1.35, 8.32, 8.85], "O80": [4.06, 0.48, 8.66], "O81": [0.36, 10.64, 1.35], "O82": [3.57, 10.87, 6.17], "O83": [2.35, 0.09, 3.01], "O84": [8.42, 5.13, 3.67], "O85": [4.98, 4.24, 5.13], "O87": [6.16, 3.72, 2.17], "O88": [6.49, 6.96, 4.06], "O90": [5.95, 8.48, 7.96], "O91": [10.58, 5.32, 1.48], "O93": [0.95, 0.97, 6.95], "O94": [7.96, 4.39, 0.49], "O95": [6.61, 10.67, 2.3], "O96": [10.95, 7.4, 6.28], "O97": [2.39, 8.54, 0.54], "O98": [3.98, 7.96, 5.66], "O99": [9.36, 9.98, 6.69], "O101": [0.61, 7.77, 3.72], "O103": [4.47, 3.22, 9.05], "O107": [9.53, 0.79, 8.38], "Ba108": [2.38, 1.43, 0.39]}}], "notes_on_the_results": {"caution": ["This cell began to crystallise in the search, at one charge or more, by the strength of its Bragg reflections. So its levels and bonds needn't be an amorphous film's, and its searched states are given no formation energy."]}}